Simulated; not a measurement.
{"formula": "Ti2RhGa", "space_group": "Cmmm", "property": "Bader charges", "method": {"name": "r²SCAN, with Bader's analysis of the density", "program": "our DFT code", "known_error": "In our tests on over 100 crystals, our DFT code's and VASP's mean charges of an element differed by 0.01 e in the median, and by about 0.3 e at most, in perchlorates, where our DFT code's match a calculation with all the electrons."}, "notes": ["A Bader charge is not an oxidation state: in a salt it's usually smaller, and in an alloy it also counts how the atoms share the space.", "Our own script averages the atoms' charges, and gives any maximum of the density on a bond between two like atoms of a non-metal or metalloid to those atoms.", "Electrons between the atoms, as in an electride, count as an atom's unless the density has a maximum there.", "The remaining notes are on the crystal's structure and ground state.", "r²SCAN can give a metal moments that are too large, or that the real one lacks, and can choose the wrong order."], "structure": {"cell": {"a": 5.547, "b": 7.581, "c": 2.875}, "sites": [["Ti", "4e", 0.25, 0.25, 0], ["Rh", "2c", 0.5, 0, 0.5], ["Ga", "2d", 0, 0, 0.5]], "relaxed_in": "r²SCAN", "starting_structure": "a calculated one from the Open Quantum Materials Database"}, "values": {"mean_charges_e": {"Ti": 1.2, "Rh": -1.54, "Ga": -0.86}, "mean_basin_volumes_Å3": {"Ti": 10.7, "Rh": 21.1, "Ga": 17.9}}, "ground_state": {"method": "r²SCAN", "program": "our DFT code", "energy_above_hull_meV_per_atom": 69, "magnetic_order": "antiferromagnetic"}, "run_times": {"this_property": ["Our DFT code, r²SCAN single point with Bader charges (8 atoms, 1,728 k-points, spin-polarised): 46 s on 16 vCPUs (AMD EPYC)."]}}